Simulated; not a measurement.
{"formula": "CaThBr6", "space_group": "Pmma", "property": "Seebeck coefficient against doping and temperature", "of": {"carriers": "electrons"}, "method": {"name": "Boltzmann equation at a constant relaxation time, on r²SCAN's bands with spin–orbit coupling and without rVV10", "program": "The DFT code and BoltzTraP2 26.3.1", "known_error": "In our only tests with gaps over 1 eV in r²SCAN, on three oxides and TiCoSb, whose gaps reach 2.2 eV, it fell short of all 14 measured coefficients, typically by a third. Our checks add no k-points between the lines that a note describes, so a value can occasionally be off by several times what they show, above all where many bands cross near an edge, as in a supercell."}, "notes": ["Each mass is that of one parabolic band with as many electrons and the same conductivity or Seebeck coefficient.", "The values without an axis are for grains of all orientations side by side.", "While one sign of carrier conducts, the coefficient depends on how the relaxation time changes with energy, and not on its length. The second set of values has scattering in proportion to the density of states, which in doped crystals missed measurements by more, nearly always falling short, and sometimes had the wrong sign.", "Doping only moves the Fermi level in the static crystal's bands, which is crude at 10²¹ per cm³. Phonon drag and polarons are left out, and whether the crystal can be so doped or so heated isn't calculated.", "The remaining notes are on the crystal's structure and ground state.", "The gap of a halide in r²SCAN+rVV10 is typically 25 to 35% too narrow, by our tests."], "caution": "Some of these results are doubtful; see the notes after them.", "values": {"net_doping_per_cm3": [1e+18, 1e+19, 1e+20, 1e+21], "seebeck_coefficient_microvolt_per_K": {"300 K": [-757, -559, -360, -160], "600 K": [-784, -586, -387, -182], "900 K": [-806, -607, -408, -207]}, "seebeck_coefficient_with_scattering_by_density_of_states_microvolt_per_K": {"300 K": [-755, -557, -359, -169], "600 K": [-798, -599, -400, -199], "900 K": [-824, -625, -427, -227]}, "seebeck_coefficient_by_axis_microvolt_per_K": {"a": {"300 K": [-751, -553, -354, -149], "600 K": [-769, -571, -372, -165], "900 K": [-780, -582, -383, -177]}, "b": {"300 K": [-803, -604, -406, -208], "600 K": [-820, -621, -422, -218], "900 K": [-844, -646, -447, -246]}, "c": {"300 K": [-726, -528, -329, -124], "600 K": [-753, -554, -355, -148], "900 K": [-766, -567, -368, -161]}}, "conductivity_over_relaxation_time_1e18_per_ohm_m_s": {"300 K": [0.0011, 0.011, 0.11, 0.91], "600 K": [0.00062, 0.0062, 0.061, 0.55], "900 K": [0.00045, 0.0045, 0.044, 0.4]}, "conductivity_over_relaxation_time_by_axis_1e18_per_ohm_m_s": {"a": {"300 K": [0.0013, 0.013, 0.12, 1.1], "600 K": [0.00067, 0.0067, 0.066, 0.58], "900 K": [0.00044, 0.0044, 0.043, 0.39]}, "b": {"300 K": [0.00088, 0.0088, 0.087, 0.84], "600 K": [0.0007, 0.007, 0.07, 0.68], "900 K": [0.0006, 0.006, 0.06, 0.57]}, "c": {"300 K": [0.0011, 0.011, 0.11, 0.82], "600 K": [0.00049, 0.0049, 0.048, 0.4], "900 K": [0.0003, 0.003, 0.029, 0.25]}}, "fermi_level_above_the_conduction_band_bottom_eV": {"300 K": [-0.19, -0.13, -0.07, 0.0], "600 K": [-0.42, -0.3, -0.18, -0.05], "900 K": [-0.65, -0.47, -0.29, -0.1]}, "conductivity_mass_in_electron_masses": {"300 K": [26, 26, 27, 31], "600 K": [45, 45, 46, 51], "900 K": [63, 63, 64, 70]}, "seebeck_mass_in_electron_masses": {"300 K": [7.7, 7.7, 7.6, 6.7], "600 K": [4.7, 4.7, 4.7, 4.1], "900 K": [3.7, 3.7, 3.7, 3.4]}, "highest_power_factor_over_relaxation_time_1e10_W_per_m_K2_s": {"300 K": 2.4, "600 K": 1.9, "900 K": 1.7}, "doping_at_that_power_factor_per_cm3": {"300 K": 6e+20, "600 K": 8e+20, "900 K": 1e+21}, "seebeck_coefficient_at_that_power_factor_microvolt_per_K": {"300 K": -200, "600 K": -200, "900 K": -207}, "gap_of_these_bands_eV": 2.51}, "structure": {"cell": {"a": 9.08, "b": 4.211, "c": 12.13}, "sites": [["Ca", "2e", 0.25, 0, 0.2328], ["Th", "2f", 0.25, 0.5, 0.7564], ["Br", "2e", 0.25, 0, 0.587], ["Br", "2f", 0.25, 0.5, 0.0664], ["Br", "4i", 0.0668, 0, 0.8633], ["Br", "4j", 0.0565, 0.5, 0.3478]], "relaxed_in": "r²SCAN+rVV10", "starting_structure": "a calculated one from the Materials Project"}, "ground_state": {"method": "r²SCAN+rVV10", "program": "dft", "energy_above_hull_meV_per_atom": 42, "magnetic_order": "none"}, "notes_on_the_results": {"notes": ["The electrons are so heavy that they may hop rather than move in bands, which the calculation assumes.", "The bands have a gap of 2.51 eV, against a gap of 2.61 eV without spin–orbit coupling. r²SCAN puts empty f bands too low and filled ones too high, so these results would be unreliable if the narrow f bands of Th lay near a band edge, which this calculation doesn't tell.", "The sums count the calculated bands' states within 1.2 eV of the band edges, with BoltzTraP2's limit on the Fermi function's argument (fd._FD_XMAX) set to 60. For the second set, our script finds the mean squared velocity at each energy in bins of 0.005 meV, on up to eight randomly shifted k-meshes.", "BoltzTraP2 interpolated the bands from 324 k-points that symmetry leaves distinct, and misses further points near the edges by about 1 meV. The crystal's lattice planes lie up to 12.1 Å apart, so each k-point near a band edge was put on a line of 16 across the zone, at right angles to those planes. As a check, the sums were repeated with lines of half as many, and with a Fourier series that is smoother from one line to the next, each time with other random shifts. That changes the given tables of Seebeck coefficients and conductivities by 5% or less, with a coefficient's size taken as at least 86 μV/K and at most 500.", "The highest power factor is sought among the dopings of 10¹⁷ to 10²¹ per cm³ that give the coefficient the carriers' own sign, and leave the Fermi level within 0.5 eV of the gap. At 900 K it is still rising at one of those limits."]}, "run_times": {"this_property": ["r²SCAN single point, 2 runs (16 atoms): 17 s (24 k-points) and 24 s (84 k-points) on 4 vCPUs (AMD EPYC).", "r²SCAN single point with band energies (16 atoms, 24 k-points, bands at 54 k-points): 18 s on 16 vCPUs (AMD EPYC).", "r²SCAN single point with band energies (16 atoms, 24 k-points, bands at 16 k-points): 21 s on 4 vCPUs (AMD EPYC).", "r²SCAN+SOC single point with band energies, 3 runs (16 atoms, 24 k-points): from 26 s (bands at 24 k-points) to 44 s (bands at 66 k-points) on 16 vCPUs (AMD EPYC), summing to 97 s.", "r²SCAN+SOC single point with band energies, 2 runs (16 atoms, 24 k-points): 59 s (bands at 127 k-points) and 83 s (bands at 128 k-points) on 16 vCPUs.", "BoltzTraP2, band interpolation and Boltzmann transport, 3 runs (16 atoms, 26 bands): from 23 s (175 irreducible k-points) to 25 s (324 irreducible k-points) on 4 vCPUs (AMD EPYC), summing to 72 s.", "Together these used 77 vCPU-minutes."]}}